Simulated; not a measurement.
{"formula": "RbBH4", "space_group": "F-43m", "property": "effective masses", "method": {"name": "r²SCAN without spin–orbit coupling or phonons, as the bare bands' conductivity masses, averaged over each edge's carriers at 300 K", "program": "The DFT code and BoltzTraP2 26.3.1", "known_error": "We have no test on bands as narrow as its holes', whose masses depend strongly on the functional, and whose real carriers often hop as small polarons, while in our tests the electrons' masses of 12 semiconductors were 8% off HSE06's."}, "notes": ["The distance to the next band is the least at one k-point, among the states within 0.1 eV of the edge.", "The remaining notes are on the crystal's structure and ground state.", "The gap in r²SCAN is typically 20 to 30% too narrow, by our tests."], "values": {"electron_mass_mₑ": 0.66, "electron_density_of_states_mass_mₑ": 1.6, "effective_density_of_conduction_states_at_300_K_per_cm3": 5.2e+19, "conduction_bottom_at": "X", "distance_to_the_next_conduction_band_eV": 2.19, "hole_mass_mₑ": 5.0, "hole_density_of_states_mass_mₑ": 11, "effective_density_of_valence_states_at_300_K_per_cm3": 8.6e+20, "valence_top_at": "Γ", "distance_to_the_next_valence_band_eV": 0.0}, "structure": {"cell": {"a": 6.932}, "sites": [["Rb", "4a", 0, 0, 0], ["B", "4b", 0.5, 0.5, 0.5], ["H", "16e", 0.398, 0.398, 0.398]], "relaxed_in": "r²SCAN", "starting_structure": "a calculated one from the Materials Project"}, "ground_state": {"method": "r²SCAN", "program": "dft", "energy_above_hull_meV_per_atom": 0, "magnetic_order": "none"}, "notes_on_the_results": {"notes": ["Three bands meet at the valence top, to within 5 meV."]}, "run_times": {"this_property": ["r²SCAN single point with band energies, 5 runs (6 atoms, 5×5×5 k-mesh): from 4 s (bands at 35 k-points) to 12 s (bands at 320 k-points) on 4 vCPUs (Intel Xeon), summing to 36 s.", "BoltzTraP2, band interpolation and Boltzmann transport (6 atoms, 4 bands, 211 irreducible k-points): 8 s on 4 vCPUs (AMD EPYC).", "Together these used 2.9 vCPU-minutes."]}}